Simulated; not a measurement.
{"formula": "Y2RhPt", "space_group": "Amm2", "property": "Bader charges", "method": {"name": "r²SCAN, with Bader's analysis of the density", "program": "our DFT code", "known_error": "In our tests on over 100 crystals, our DFT code's and VASP's mean charges of an element differed by 0.01 e in the median, and by about 0.3 e at most, in perchlorates, where our DFT code's match a calculation with all the electrons."}, "notes": ["A Bader charge is not an oxidation state: in a salt it's usually smaller, and in an alloy it also counts how the atoms share the space.", "Our own script averages the atoms' charges, and gives any maximum of the density on a bond between two like atoms of a non-metal or metalloid to those atoms.", "Electrons between the atoms, as in an electride, count as an atom's unless the density has a maximum there.", "The values leave out spin–orbit coupling."], "caution": "The crystal's structure or ground state is in some doubt; see the notes after the results.", "structure": {"cell": {"a": 4.272, "b": 3.807, "c": 10.632}, "sites": [["Y", "2a", 0, 0, 0], ["Y", "2b", 0.5, 0, 0.2828], ["Rh", "2a", 0, 0, 0.731], ["Pt", "2b", 0.5, 0, 0.5591]], "relaxed_in": "r²SCAN", "starting_structure": "a calculated one from the Alexandria database"}, "values": {"mean_charges_e": {"Y": 1.68, "Rh": -1.57, "Pt": -1.8}, "mean_basin_volumes_Å3": {"Y": 15.3, "Rh": 26.9, "Pt": 28.9}}, "ground_state": {"method": "r²SCAN", "program": "our DFT code", "energy_above_hull_meV_per_atom": 26, "magnetic_order": "none"}, "notes_on_the_results": {"notes": ["The remaining notes are on the crystal's structure and ground state.", "Learned potentials relaxed some other structures of this formula and put them higher, and DFT didn't calculate them, so one may still be lower."]}, "run_times": {"this_property": ["Our DFT code, r²SCAN single point with Bader charges (4 atoms, 2,700 k-points): 43 s on 4 vCPUs (AMD EPYC)."]}}